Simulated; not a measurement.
{"material": "amorphous Si₅₄B₂₁Al₁₆Y₉ oxynitride with 47% N", "nominal_atomic_percent": {"Al": 6.58, "B": 8.63, "N": 27.68, "O": 31.22, "Si": 22.19, "Y": 3.7}, "how_its_cells_were_made": "The learned potential PET-MAD-S 1.6 cooled 6 melts of about 101 atoms (starting temperature 3900 to 4300 K) at 110 to 120 K/ps, with its pressure corrected to DFT's, to 45% of their starting temperature, and then to 300 K in a few ps. VASP, in r²SCAN+rVV10 without spin, then relaxed each glass's atoms and volume at 0 K. Springs kept the hot anions from pairing. So fast a quench leaves more disorder than a real glass has, and the composition may really crystallise or unmix.", "caution": "Some of these results are doubtful; see the notes after them.", "cell": "Number 2 of 6. One cell's values scatter about the glass's.", "atoms_in_the_cell": {"Al": 6, "B": 8, "N": 28, "O": 31, "Si": 23, "Y": 4}, "structure": {"method": "A learned potential's quench, last relaxed in r²SCAN+rVV10 by our DFT code.", "cubic_cell_side_angstrom": 10.482, "positions_angstrom": {"Al": [[9.83, 1.41, 6.74], [2.44, 1.35, 5.37], [9.44, 7.89, 1.16], [5.3, 6.3, 6.37], [0.41, 9.42, 8.74], [0.54, 4.09, 6.55]], "B": [[0.48, 6.99, 5.98], [7.08, 2.47, 0.97], [7.53, 3.93, 5.74], [0.17, 9.99, 1.09], [7.37, 0.38, 5.37], [7.26, 1.79, 8.93], [6.96, 9.14, 10.18], [7.41, 8.89, 1.86]], "N": [[7.59, 5.22, 9.75], [1.34, 8.12, 5.9], [9.6, 7.13, 5.2], [1.62, 5.14, 9.49], [5.65, 9.66, 0.01], [4.09, 4.26, 0.16], [5.94, 1.39, 8.91], [7.11, 9.48, 2.99], [6.94, 10.06, 6.46], [9.76, 9.94, 7.41], [3.01, 8.25, 3.55], [7.91, 3.83, 4.3], [2.04, 0.74, 3.59], [4.12, 2.13, 5.98], [4.57, 10.09, 2.55], [10.2, 2.13, 3.13], [5.88, 5.62, 3.03], [7.67, 8.32, 0.68], [3.43, 10.03, 5.34], [7.99, 4.95, 6.64], [1.03, 0.65, 1.05], [5.23, 3.28, 3.56], [7.36, 3.75, 1.53], [4.4, 4.94, 5.51], [10.02, 3.77, 0.26], [6.33, 0.98, 4.43], [3.71, 1.3, 0.21], [6.3, 1.37, 1.37]], "O": [[10.28, 4.77, 3.88], [0.69, 5.81, 6.59], [4.3, 7.59, 5.75], [2.1, 6.82, 1.11], [0.91, 0.91, 6.05], [1.73, 0.11, 8.9], [8.71, 0.73, 5.27], [0.25, 3.2, 8.05], [4.95, 7.58, 1.58], [8.86, 6.8, 2.53], [3.18, 8.98, 0.23], [3.82, 6.62, 9.45], [6.56, 3.04, 6.14], [2.3, 2.88, 1.98], [10.11, 6.71, 0.1], [10.22, 9.35, 10.41], [3.59, 4.23, 7.93], [9.84, 3.03, 5.75], [1.91, 2.62, 9.94], [2.04, 3.43, 5.86], [3.17, 5.55, 3.16], [8.28, 7.09, 7.68], [1.54, 7.84, 9.15], [5.86, 6.05, 7.98], [0.84, 6.96, 3.29], [8.26, 1.4, 8.03], [10.18, 9.3, 2.2], [3.87, 8.93, 8.11], [6.78, 6.97, 5.45], [7.57, 9.45, 9.03], [7.71, 2.49, 10.14]], "Si": [[3.32, 5.03, 9.32], [2.9, 8.38, 5.4], [3.56, 3.75, 6.38], [2.08, 0.91, 10.21], [8.25, 6.61, 6.11], [5.35, 0.89, 10.4], [1.15, 6.56, 10.27], [8.13, 10.11, 7.69], [2.33, 6.88, 2.72], [3.19, 8.15, 9.28], [6.75, 4.13, 3.11], [9.9, 6.33, 3.66], [4.53, 9.06, 1.13], [3.21, 2.93, 0.64], [9.58, 3.3, 4.1], [3.22, 10.01, 3.6], [6.11, 0.42, 2.83], [7.45, 5.71, 8.18], [8.46, 4.09, 0.13], [5.53, 2.37, 5.01], [1.16, 1.72, 2.46], [4.5, 4.85, 3.81], [0.64, 3.71, 9.55]], "Y": [[10.47, 9.81, 4.75], [5.57, 7.83, 3.76], [5.77, 5.75, 0.64], [4.86, 0.08, 7.15]]}}, "density": {"method": "The volume that VASP's r²SCAN+rVV10 gave after the learned potential's quench.", "known_error": "It was 4% from the measured density (root mean square) in 45 oxide glasses and dense films.", "g_per_cm3": 3.08}, "thermal_conductivity": {"method": "Calculated by the harmonic theory of Allen and Feldman, in r²SCAN+rVV10 without spin, by our plane-wave PAW DFT code. That relaxed the cell's atoms again at its volume, to 0.003 eV/Å, and found its force constants by perturbation theory, at 500 eV and Γ. They were interpolated to 4×4×4 wavevectors, with the long-ranged forces of the Born charges. A mode's diffusivity sums its couplings to the others by the heat flux, and we gave that sum's delta function a Gaussian's standard deviation of 1.7 meV, which is four spacings of the lower half of the modes. The modes have Bose–Einstein statistics, and the structure is frozen at every temperature. Anharmonicity, the long free paths of sound waves, any electrons' heat and a film's interfaces are left out.", "known_error": "It usually reads low, and it failed its check on films. For about 55 bulk oxide glasses at room temperature, it gave a median 0.8 of the measured value, and 0.65 to 1.1 for eight in ten. About a quarter of those were measured as diffusivities, which we multiplied by our own heat capacities. For 19 oxide and nitride films the median was 0.8 too, but that range was 0.5 to 1.6, and it predicted the changes between one laboratory's films no better than assuming none. In–Zn and In–Ga–Zn oxides read 0.45 to 0.75, and no oxide of Hf or Zr could be checked. Other temperatures are nearly unchecked, and the cold values can be much lower still, as Si₃N₄'s was at 100 K.", "at_300_k_w_per_m_k": 0.986, "along_x_y_and_z_at_300_k_w_per_m_k": [1.02, 0.916, 1.02], "by_temperature_w_per_m_k": {"100 K": 0.415, "150 K": 0.627, "200 K": 0.784, "250 K": 0.9, "300 K": 0.986, "400 K": 1.1, "500 K": 1.17, "600 K": 1.22}}, "dielectric_response": {"method": "Perturbation theory in r²SCAN+rVV10 by our DFT code, on a shifted 2×2×2 mesh, with the ions' part from the harmonic modes at Γ. One soft mode can dominate that part in a cell.", "known_error": "These weren't themselves checked against measurements. In 356 oxide cells both constants were a median 2% above those of a method in VASP, whose static constant erred by about 25% against measured oxides. That one was 1.6 to 1.8 times too high for five of nine films with much La or Zr, and only 0.4 to 0.6 of the four highest measured constants, those of Nb₂O₅, SrTa₂O₆, LaLuO₃ and a bismuth borate.", "electronic_dielectric_constant": 3.37, "static_dielectric_constant": 8.73, "mean_born_charges_e": {"Al": 2.93, "B": 2.06, "N": -2.23, "O": -1.94, "Si": 3.21, "Y": 3.66}}, "notes_on_the_results": {"caution": ["In this cell, as last relaxed in r²SCAN+rVV10 by our DFT code, boron has only two neighbours within 2 Å at 1 of 8 sites. The learned potential's fast quench often leaves such atoms, which a real glass needn't have. In r²SCAN+rVV10, cells with them typically have a harmonic mode at 1,800 to 2,100 cm⁻¹, which cells without them lack."]}, "run_times": ["r²SCAN+rVV10 relaxation, perturbation theory with a field and Allen–Feldman sums in our DFT code (100 atoms): 369 s on 16 vCPUs (AMD EPYC)."]}